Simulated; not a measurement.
{"formula": "Sr4Ti4O11", "space_group": "Amm2", "property": "surface energy and work function", "of": {"face": "(1 0 0)", "termination": "half a plane of Sr2O, with O at 1.80 Å beneath it as cut"}, "method": {"name": "r²SCAN on a slab", "program": "dft", "known_error": "In our r²SCAN tests on four faces of Fe and Ni, work functions were 0.25 to 1.0 eV too low, and Fe's mean surface energy matched measurement; other magnets' are untested."}, "notes": ["The slab was started in the crystal's magnetic order, and no other was tried at the face.", "The surface stress is rough: in our test on one face of a metal, it went from 0.8 to 1.9 N/m with the mesh and the thickness.", "The cut leaves half of one plane on each side, and a face that ends in a whole plane can have very different values.", "The cut breaks 29.3 Sr–O (2.66 to 2.84 Å) and 3.3 Ti–O (1.92 Å) bonds per nm², for the two new faces together.", "The slab's atoms weren't shaken in DFT, so any distortion that orders the orbitals at the face may have been missed. In our tests with a U on six faces whose ions have a choice of orbitals, shaking lowered two surface energies, by 12 and 23%.", "The slab is bare and stoichiometric. A learned potential (PET-OMat) chose its cut and starting positions, from which r²SCAN relaxed it. A reconstruction may have been missed, and no other thickness was tried.", "The remaining notes are on the crystal's structure and ground state.", "Without a U, r²SCAN can turn an insulating oxide or halide with moments into a metal.", "r²SCAN can give a metal moments that are too large, or that the real one lacks, and can choose the wrong order."], "caution": "Some of these results are doubtful; see the notes after them.", "values": {"surface_energy_J_per_m2": 1.13, "work_function_eV": 1.96, "tensile_surface_stress_averaged_over_directions_N_per_m": 1.0, "outer_atoms_move_out_from_slab_middle_A": {"Sr": -0.23, "O": 0.05}}, "structure": {"cell": {"a": 7.805, "b": 7.845, "c": 7.834}, "sites": [["Sr", "4d", 0, 0.2489, 0], ["Sr", "4e", 0.5, 0.2495, 0.0009], ["Ti", "4c", 0.2419, 0, 0.7494], ["Ti", "4c", 0.2542, 0, 0.251], ["O", "2a", 0, 0, 0.2604], ["O", "2a", 0, 0, 0.7366], ["O", "2b", 0.5, 0, 0.2382], ["O", "4c", 0.2474, 0, 0.9968], ["O", "4c", 0.2694, 0, 0.5033], ["O", "8f", 0.2583, 0.2468, 0.7507]], "relaxed_in": "r²SCAN", "starting_structure": "a calculated one from the Open Quantum Materials Database", "slab": {"atoms": 76, "thickness_A": 15.6, "surface_cell": {"a": 5.54, "b": 11.09, "gamma": 90.1}}}, "ground_state": {"method": "r²SCAN", "program": "dft", "energy_above_hull_meV_per_atom": 35, "magnetic_order": "ferromagnetic", "kind_of_order_is_decided_in_this_method": false}, "notes_on_the_results": {"notes": ["In r²SCAN+U (U = 1.4 eV on Ti) the crystal is a metal. Here it's relaxed and cut without the U, which our slabs keep only for closed shells, or for magnets with a clear gap. The slab's d or f electrons may still have settled in other orbitals than the crystal's, which isn't checked directly.", "Another cut of this face gives 1.15 J/m², as the mean of its two sides.", "The remaining notes are on the crystal's structure and ground state.", "The crystal's relaxation began in space group Pm with 19 atoms in the primitive cell, and ended within 0.03 Å of the higher symmetry of space group Amm2.", "The magnetic order is undecided, since the lowest states are too close to rank with confidence."]}, "run_times": {"this_property": ["The learned potential PET-OMat, first guess at the structure, which DFT may not use (19 atoms): 8 s on 4 vCPUs (Intel Xeon).", "The learned potential PET-OMat, screening and relaxations of candidate slabs, 3 runs (at most 96 atoms): from 68 s (1 face) to 4.7 min (12 faces) on 16 vCPUs, summing to 7.0 min.", "r²SCAN relaxation in a fixed cell, 5 runs (spin-polarised, cell with vacuum): from 2.9 min (38 atoms, 35 k-points, 6 steps) to 11 min (76 atoms, 28 k-points, 6 steps) on 16 vCPUs (AMD EPYC), summing to 32 min.", "r²SCAN single point, 7 runs (spin-polarised): from 1.9 min (19 atoms, 840 k-points) to 7.5 min (57 atoms, 60 k-points, cell with vacuum) on 16 vCPUs (AMD EPYC), summing to 29 min.", "r²SCAN single point (76 atoms, 50 k-points, spin-polarised, cell with vacuum): 5.9 min on 32 vCPUs (AMD EPYC).", "Together these used 21 vCPU-hours.", "These runs were for 4 cuts of its faces together."]}}